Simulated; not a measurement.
{"formula": "Zn3Mn9O16", "space_group": "P-4m2", "property": "phonon spectrum", "method": {"name": "harmonic phonons by finite displacements in r²SCAN+U", "program": "The DFT code for the forces and phonopy 4.13 for the interpolation, with our own scripts for the force constants and sums", "known_error": "In our tests of r²SCAN on magnetic insulators, mostly with a U, the highest optical frequency at Γ, without any longitudinal shift, was typically 1% from the measured one and at worst 35% (17 crystals), and the entropy, which lacks the spins' part, up to 22% too low (4)."}, "notes": ["The force constants are from frozen waves at 6 distinct wavevectors, on a superlattice that is at least 11 Å across.", "Its magnetic state has less symmetry than its space group, as has any distortion that comes with it, which can split modes, and where it makes two kinds of one named point, the softer is listed.", "The LO–TO splitting is from Born charges and ε∞ found by perturbation theory with PBEsol+U, on the crystal as relaxed in PBEsol+U, with a U of 3.9 eV on Mn, so the longitudinal modes and the highest frequency are less sure than the rest.", "The optical frequencies at Γ are without the shift of the longitudinal modes.", "The sums over the modes are given whether or not the crystal survives to each temperature, and leave out anharmonicity, thermal expansion and the spins' part.", "The forces are those of its calculated ferrimagnetic order at 0 K.", "An instability between the calculated wavevectors could be missed, as could a weak one to a uniform strain.", "The Debye temperature is that of a Debye spectrum with the same mean frequency, and can lie far from the usual one, which rests on the sound waves.", "The dispersion's lines are in the reciprocal axes of the conventional cell, and run from Γ up to the wave that doubles the primitive cell. A point with * is interpolated, which is least sure for the lowest branches, and can make a real mode imaginary. At ζ = 0 the longitudinal modes have their shift for that direction. The moments make some equivalent directions unlike. Each line is only one of those, and its indices don't say which.", "The remaining notes are on the crystal's structure and ground state.", "In our tests on oxides, the gap in r²SCAN with a U missed measured ones by 0.5 eV on average, and was about as often too wide as too narrow.", "r²SCAN+U can choose the wrong magnetic order, or give one to a crystal that really has none."], "caution": "The crystal's structure or ground state is in some doubt; see the notes after the results.", "values": {"has_imaginary_modes": false, "highest_frequency_cm-1": 699, "optical_frequencies_at_gamma_cm-1": [94, 94, 110, 110, 127, 128, 156, 162, 162, 165, 167, 167, 168, 171, 174, 178, 187, 192, 193, 194, 210, 221, 238, 239, 248, 252, 255, 261, 278, 288, 289, 302, 302, 305, 316, 337, 342, 362, 364, 367, 368, 370, 370, 372, 374, 374, 381, 387, 388, 390, 459, 468, 470, 472, 476, 478, 483, 483, 500, 501, 502, 503, 504, 505, 526, 562, 563, 575, 577, 597, 609, 611, 614, 614, 619, 622, 632, 647, 653, 654, 666], "highest_longitudinal_frequency_at_gamma_cm-1": 687, "frequencies_at_zone_boundary_cm-1": {"Z": [56, 58, 61, 62, 100, 106, 120, 120, 126, 126, 165, 165, 167, 167, 167, 169, 170, 172, 179, 180, 183, 190, 202, 216, 231, 232, 241, 245, 249, 255, 270, 272, 293, 295, 306, 306, 322, 324, 354, 358, 366, 366, 366, 367, 369, 370, 373, 373, 382, 382, 384, 389, 460, 463, 474, 474, 476, 478, 480, 482, 484, 487, 501, 502, 502, 503, 520, 520, 567, 568, 570, 571, 611, 611, 613, 613, 614, 615, 624, 631, 646, 652, 657, 665], "X": [84, 87, 98, 102, 119, 120, 123, 123, 125, 127, 141, 145, 168, 169, 173, 179, 184, 185, 195, 195, 204, 205, 207, 208, 227, 228, 235, 244, 271, 273, 274, 279, 280, 281, 292, 297, 332, 335, 336, 340, 342, 345, 347, 350, 353, 358, 378, 379, 381, 388, 397, 408, 426, 429, 438, 440, 447, 448, 496, 497, 511, 512, 521, 524, 548, 551, 556, 558, 565, 566, 570, 574, 586, 591, 601, 604, 610, 614, 634, 637, 641, 646, 693, 699], "R": [87, 88, 89, 91, 114, 115, 121, 125, 129, 131, 142, 146, 168, 172, 177, 177, 180, 181, 201, 202, 206, 210, 213, 220, 223, 226, 226, 230, 272, 274, 275, 277, 285, 289, 299, 303, 313, 318, 336, 337, 338, 342, 346, 357, 362, 365, 378, 381, 388, 388, 394, 400, 427, 429, 438, 439, 447, 449, 496, 497, 511, 512, 521, 524, 547, 550, 557, 559, 565, 566, 568, 574, 588, 592, 594, 597, 612, 619, 637, 640, 644, 647, 687, 694], "M": [112, 115, 119, 122, 130, 130, 131, 133, 151, 157, 159, 160, 170, 175, 178, 179, 183, 191, 194, 197, 216, 220, 221, 229, 230, 233, 235, 237, 262, 266, 268, 268, 286, 293, 296, 298, 308, 316, 318, 321, 325, 325, 332, 335, 371, 373, 376, 386, 389, 391, 392, 395, 439, 440, 440, 443, 464, 467, 468, 468, 555, 556, 559, 562, 567, 569, 569, 571, 573, 577, 580, 583, 584, 586, 592, 594, 612, 613, 623, 624, 627, 636, 638, 643], "A": [114, 114, 121, 123, 131, 131, 131, 132, 152, 158, 159, 160, 175, 176, 178, 181, 182, 183, 187, 189, 217, 219, 221, 230, 235, 236, 237, 239, 263, 268, 268, 268, 285, 293, 294, 295, 303, 310, 310, 311, 333, 334, 335, 347, 369, 374, 375, 375, 387, 393, 393, 398, 439, 440, 440, 444, 464, 466, 468, 468, 556, 556, 559, 562, 566, 567, 570, 571, 572, 575, 581, 582, 583, 587, 592, 594, 613, 619, 619, 624, 629, 635, 635, 642]}, "dispersion_cm-1": {"(ζ, 0, 0)": {"ζ = 0": [0, 0, 0, 94, 95, 110, 110, 127, 129, 157, 162, 162, 165, 167, 168, 170, 171, 174, 178, 187, 192, 194, 194, 210, 221, 238, 239, 251, 252, 255, 266, 278, 288, 289, 302, 302, 305, 316, 337, 342, 362, 365, 367, 369, 370, 370, 373, 374, 375, 381, 387, 388, 390, 459, 468, 470, 472, 476, 478, 483, 483, 500, 502, 503, 504, 505, 526, 562, 563, 572, 575, 577, 597, 610, 614, 614, 619, 622, 632, 647, 653, 654, 666, 686], "ζ = 1/4*": [41, 51, 98, 101, 107, 110, 125, 136, 139, 142, 150, 156, 157, 164, 171, 176, 178, 184, 187, 189, 190, 196, 209, 211, 219, 222, 231, 237, 248, 262, 266, 272, 282, 292, 306, 320, 323, 324, 338, 345, 349, 357, 360, 362, 364, 366, 368, 375, 383, 385, 388, 396, 407, 428, 437, 447, 466, 483, 494, 497, 498, 499, 503, 508, 510, 522, 558, 562, 572, 577, 581, 583, 594, 597, 598, 606, 611, 620, 632, 642, 645, 655, 675, 695], "ζ = 1/2": [84, 87, 98, 102, 119, 120, 123, 123, 125, 127, 141, 145, 168, 169, 173, 179, 184, 185, 195, 195, 204, 205, 207, 208, 227, 228, 235, 244, 271, 273, 274, 279, 280, 281, 292, 297, 332, 335, 336, 340, 342, 345, 347, 350, 353, 358, 378, 379, 381, 388, 397, 408, 426, 429, 438, 440, 447, 448, 496, 497, 511, 512, 521, 524, 548, 551, 556, 558, 565, 566, 570, 574, 586, 591, 601, 604, 610, 614, 634, 637, 641, 646, 693, 699]}, "(ζ, ζ, 0)": {"ζ = 0": [0, 0, 0, 94, 95, 110, 110, 127, 129, 159, 162, 162, 165, 167, 167, 168, 171, 174, 178, 187, 192, 193, 194, 210, 221, 238, 239, 252, 255, 258, 261, 278, 288, 289, 302, 302, 305, 316, 337, 342, 362, 365, 367, 368, 370, 370, 373, 374, 374, 381, 387, 388, 390, 459, 468, 470, 472, 476, 478, 483, 483, 500, 502, 503, 504, 505, 526, 562, 562, 573, 576, 577, 597, 609, 614, 614, 619, 622, 632, 647, 653, 654, 666, 686], "ζ = 1/4*": [69, 86, 111, 114, 127, 128, 136, 138, 141, 146, 148, 157, 157, 171, 172, 177, 180, 182, 184, 188, 194, 207, 208, 217, 217, 219, 225, 244, 246, 251, 252, 263, 288, 306, 307, 320, 321, 328, 338, 343, 344, 351, 352, 362, 363, 363, 366, 370, 385, 394, 396, 401, 415, 417, 419, 434, 460, 486, 490, 508, 515, 518, 519, 520, 526, 538, 546, 573, 575, 583, 585, 588, 591, 592, 596, 598, 614, 615, 627, 634, 645, 656, 658, 682], "ζ = 1/2": [112, 115, 119, 122, 130, 130, 131, 133, 151, 157, 159, 160, 170, 175, 178, 179, 183, 191, 194, 197, 216, 220, 221, 229, 230, 233, 235, 237, 262, 266, 268, 268, 286, 293, 296, 298, 308, 316, 318, 321, 325, 325, 332, 335, 371, 373, 376, 386, 389, 391, 392, 395, 439, 440, 440, 443, 464, 467, 468, 468, 555, 556, 559, 562, 567, 569, 569, 571, 573, 577, 580, 583, 584, 586, 592, 594, 612, 613, 623, 624, 627, 636, 638, 643]}, "(0, 0, ζ)": {"ζ = 0": [0, 0, 0, 94, 95, 110, 110, 127, 128, 156, 162, 162, 165, 167, 167, 168, 171, 174, 178, 187, 192, 193, 194, 210, 221, 238, 239, 248, 252, 255, 261, 278, 288, 302, 302, 305, 316, 337, 341, 362, 364, 366, 367, 368, 370, 370, 372, 374, 374, 381, 388, 390, 459, 460, 469, 470, 472, 477, 478, 483, 483, 500, 501, 502, 503, 504, 505, 526, 562, 563, 575, 577, 609, 610, 611, 614, 614, 619, 622, 632, 647, 653, 654, 666], "ζ = 1/4*": [30, 31, 53, 81, 83, 115, 116, 127, 127, 144, 160, 163, 164, 167, 167, 169, 171, 171, 178, 186, 189, 190, 199, 214, 224, 239, 242, 243, 247, 259, 264, 276, 289, 298, 305, 306, 318, 330, 348, 361, 365, 366, 367, 368, 369, 372, 373, 374, 376, 382, 386, 390, 460, 463, 467, 473, 476, 478, 479, 481, 483, 494, 500, 501, 503, 503, 513, 525, 564, 565, 573, 575, 610, 611, 612, 613, 614, 618, 623, 632, 647, 652, 656, 665], "ζ = 1/2": [56, 58, 61, 62, 100, 106, 120, 120, 126, 126, 165, 165, 167, 167, 167, 169, 170, 172, 179, 180, 183, 190, 202, 216, 231, 232, 241, 245, 249, 255, 270, 272, 293, 295, 306, 306, 322, 324, 354, 358, 366, 366, 366, 367, 369, 370, 373, 373, 382, 382, 384, 389, 460, 463, 474, 474, 476, 478, 480, 482, 484, 487, 501, 502, 502, 503, 520, 520, 567, 568, 570, 571, 611, 611, 613, 613, 614, 615, 624, 631, 646, 652, 657, 665]}}, "density_of_states": {"bin_width_cm-1": 40, "percent_of_modes": [0, 1, 4, 9, 10, 8, 5, 5, 8, 9, 5, 3, 6, 4, 10, 6, 3, 1]}, "mean_frequency_cm-1": 361, "mean_frequency_by_element_cm-1": {"Zn": 181, "Mn": 271, "O": 446}, "debye_temperature_of_the_mean_frequency_K": 693, "widest_gap_cm-1": 0, "zero_point_energy_meV_per_atom": 67.2, "vibrational_free_energy_meV_per_atom": {"50 K": 67, "100 K": 66, "200 K": 58, "298 K": 43, "600 K": -38, "1000 K": -202}, "vibrational_entropy_J_per_K_mol_atoms": {"50 K": 0.8, "100 K": 3.7, "200 K": 11.2, "298 K": 18.0, "600 K": 33.0, "1000 K": 45.2}, "isochoric_heat_capacity_J_per_K_mol_atoms": {"50 K": 2.1, "100 K": 7.0, "200 K": 14.8, "298 K": 19.0, "600 K": 23.2, "1000 K": 24.3}, "isochoric_specific_heat_at_298_K_J_per_g_K": 0.563, "mean_on_site_force_constant_N_per_m": {"Zn": 154, "Mn": 309, "O": 208}, "rms_displacement_along_one_axis_at_298_K_Å": {"Zn": 0.076, "Mn": 0.068, "O": 0.076}, "rms_displacement_along_one_axis_at_0_K_Å": {"Zn": 0.041, "Mn": 0.039, "O": 0.053}, "rms_displacement_by_axis_at_298_K_Å": {"Zn": {"c": 0.077, "perpendicular to c": 0.075}, "Mn": {"c": 0.077, "perpendicular to c": 0.064}, "O": {"c": 0.084, "perpendicular to c": 0.071}}}, "structure": {"cell": {"a": 5.735, "c": 9.323}, "sites": [["Zn", "1a", 0, 0, 0], ["Zn", "2g", 0, 0.5, 0.2489], ["Mn", "1c", 0.5, 0.5, 0.5], ["Mn", "4j", 0.2489, 0, 0.3721], ["Mn", "4k", 0.2496, 0.5, 0.8763], ["O", "4j", 0.2271, 0, 0.6207], ["O", "4j", 0.2738, 0, 0.1278], ["O", "4k", 0.2222, 0.5, 0.635], ["O", "4k", 0.2742, 0.5, 0.1204]], "relaxed_in": "r²SCAN+U (U = 1.7 eV on Mn)", "starting_structure": "a calculated one from the Materials Project"}, "ground_state": {"method": "r²SCAN+U", "program": "dft", "energy_above_hull_meV_per_atom": 0, "magnetic_order": "ferrimagnetic", "kind_of_order_is_decided_in_this_method": false}, "notes_on_the_results": {"notes": ["The zone's boundary is listed only where a wave doubles the cell. The softest mode there has 48% of its kinetic energy on Mn, 27% on Zn and 25% on O, and moves the atoms mostly perpendicular to c.", "The spectrum has no gap wider than 6 cm⁻¹.", "The remaining notes are on the crystal's structure and ground state.", "The magnetic order is undecided, since most of the net moment is that of Mn spins, alone or in chains or layers, on which the other spins' couplings largely cancel, and no order was obtained that differs only in that these alternate.", "In its magnetic order, a distortion strains the crystal by up to 0.4% and shifts atoms by up to 0.01 Å, which is averaged out in the structure that is given."]}, "run_times": {"this_property": ["r²SCAN+U single point, 382 runs (spin-polarised): from 33 s (28 atoms, 128 k-points) to 8.1 min (56 atoms, 64 k-points) on 16 vCPUs, summing to 17 h.", "PBEsol+U single point, 2 runs (28 atoms, 30 k-points, spin-polarised): 40 to 43 s each on 4 vCPUs (Intel Xeon).", "PBEsol+U single point (28 atoms, 128 k-points, spin-polarised): 42 s on 16 vCPUs (Intel Xeon).", "PBEsol+U search for the lowest filling of the orbitals (28 atoms, 8 k-points, spin-polarised, light settings): 32 s on 4 vCPUs (Intel Xeon).", "PBEsol+U relaxation (28 atoms, 30 k-points, spin-polarised, 5 steps): 38 s on 16 vCPUs (Intel Xeon).", "PBEsol+U single point with band energies, 2 runs (28 atoms, 128 k-points, spin-polarised): 51 s (bands at 26 k-points) and 72 s (bands at 77 k-points) on 16 vCPUs (Intel Xeon).", "PBEsol+U DFPT permittivity and Born charges with their ground state (28 atoms, 72 k-points, further k-points of its own for the field's response, spin-polarised): 5.8 min on 16 vCPUs (Intel Xeon).", "phonopy, phonon spectrum and thermal properties from given force constants (28 atoms): 8 s on 4 vCPUs (AMD EPYC).", "phonopy, phonon density of states from given force constants (28 atoms): 3 s on 4 vCPUs (AMD EPYC).", "phonopy, phonon dispersion from given force constants (28 atoms): 2 s on 4 vCPUs (AMD EPYC).", "Together these used 273 vCPU-hours."]}}